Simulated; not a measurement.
{"formula": "CaFe2Al2B", "space_group": "P4/mmm", "property": "electric field gradients and quadrupole couplings", "method": {"name": "r²SCAN", "program": "dft", "known_error": "In our tests on 74 crystals, none a known magnet or with a U, 83 quadrupole couplings lay typically 10% from the measured ones, but small ones can be far off, and in four salts with nearly degenerate d orbitals Fe's Mössbauer splittings were mostly 1.6 to 3 times too large."}, "notes": ["The gradients are for atoms at rest. Vzz is the tensor's principal value of largest size. A coupling is the size of eQVzz/h, for the isotope's tabulated quadrupole moment Q (Stone, IAEA, INDC(NDS)-0833, 2021).", "The gradients are those of the magnetic state, whose order, uneven filling of the orbitals or slight distortion can give a site a gradient or an asymmetry that the structure's symmetry forbids. Where it makes a site's atoms differ, the largest is given. An NQR line leaves out the hyperfine field of that order, which would split it.", "The remaining notes are on the crystal's structure and ground state.", "r²SCAN puts the magnetic metals Cr, Fe and Co too low in energy beside many of their compounds, so one that has been made can seem unstable, most of all where that element is among its competing phases.", "r²SCAN can give a metal moments that are too large, or that the real one lacks, and can choose the wrong order."], "caution": "Some of these results are doubtful; see the notes after them.", "values": {"sites": {"Ca": {"Vzz_1e21_V_per_m2": -1.62, "asymmetry": 0.17, "isotope": "43Ca", "quadrupole_coupling_size_MHz": 1.59, "highest_NQR_line_MHz": 0.341}, "Fe": {"Vzz_1e21_V_per_m2": -5.03, "asymmetry": 0.76}, "Al": {"Vzz_1e21_V_per_m2": -1.01, "asymmetry": 0.3, "Vzz_axis": "along c (towards a neighbouring Al)", "isotope": "27Al", "quadrupole_coupling_size_MHz": 3.59, "highest_NQR_line_MHz": 1.06}, "B": {"Vzz_1e21_V_per_m2": 1.67, "asymmetry": 0.01, "isotope": "11B", "quadrupole_coupling_size_MHz": 1.64, "highest_NQR_line_MHz": 0.819}}}, "structure": {"cell": {"a": 4.011, "c": 5.635}, "sites": [["Ca", "1a", 0, 0, 0], ["Fe", "2e", 0, 0.5, 0.5], ["Al", "2h", 0.5, 0.5, 0.2431], ["B", "1b", 0, 0, 0.5]], "relaxed_in": "r²SCAN", "starting_structure": "a calculated one from the Alexandria database"}, "ground_state": {"method": "r²SCAN", "program": "dft", "energy_above_hull_meV_per_atom": 126, "magnetic_order": "antiferromagnetic"}, "notes_on_the_results": {"notes": ["By Löwdin's projections, Al's p orbital along the axis of Vzz holds 0.81 electrons, and the two across it 0.78 each on average. These counts move charge from anions to cations, so they compare only between sites with like neighbours, and to about 0.03 electron. In our tests an imbalance of under 0.2 electron followed the gradient poorly.", "At Ca, Fe and B, a coarser mesh of k-points may change the gradient by up to a quarter, or by 0.04 × 10²¹ V/m² where it is small.", "The remaining notes are on the crystal's structure and ground state.", "In its magnetic order, a distortion strains the crystal by up to 1.3%, which is averaged out in the structure that is given."]}, "run_times": {"this_property": ["r²SCAN single point with electric field gradients, 2 runs (12 atoms, spin-polarised): 38 s (1,024 k-points) and 47 s (490 k-points) on 16 vCPUs.", "r²SCAN single point (12 atoms, 490 k-points, spin-polarised): 23 s on 16 vCPUs (AMD EPYC).", "Together these used 29 vCPU-minutes."]}}